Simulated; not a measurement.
{"formula": "CsPbBr3", "space_group": "Pnma", "property": "the elastic constants, and the bulk, shear and Young's moduli", "method": {"name": "small strains, starting from the crystal as relaxed in r²SCAN", "program": "our DFT code", "run_in": "r²SCAN", "as_run": ["Our DFT code strained the relaxed crystal, in r²SCAN."], "in_general": "The cell is strained slightly along each independent direction, its atoms are relaxed, and the elastic constants are read from the stresses, in the ground state's own method and magnetic order. The moduli are Hill's means for a dense polycrystal at 0 K. They say how a perfect crystal gives at first, and nothing of when it yields or breaks. Our DFT code, VASP or ABINIT gives the forces and stresses, and our own scripts fit the constants to them. Outside our DFT code they also relax the atoms, and they correct VASP's stress for its cutoff."}, "notes": ["Our DFT code strained the relaxed crystal, in r²SCAN."], "values": {"bulk_modulus_in_GPa": 19, "shear_modulus_in_GPa": 7, "Young's_modulus_in_GPa": 19}, "structure": {"cell": {"a": 8.454, "b": 11.804, "c": 8.128}, "sites": [["Cs", "4c", 0.0618, 0.25, 0.4815], ["Pb", "4a", 0, 0, 0], ["Br", "4c", 0.4912, 0.25, 0.5692], ["Br", "8d", 0.2032, 0.536, 0.6998]], "relaxed_in": "r²SCAN", "starting_structure": "a measured one from the Crystallography Open Database"}, "notes_on_the_results": {"notes": ["Elastic constants in GPa (atoms relaxed under strains of about 1%, x along a and y in the plane of a and b): C₁₁ = 29.2, C₁₂ = 12.0, C₁₃ = 17.8, C₂₂ = 37.1, C₂₃ = 13.7, C₃₃ = 20.5, C₄₄ = 5.9, C₅₅ = 12.5, C₆₆ = 6.9.", "A polycrystal, by Hill's mean: bulk modulus 18.9 GPa, shear modulus 7.0 GPa, Young's modulus 18.8 GPa, Poisson's ratio 0.33."]}, "run_times": {"this_calculation": ["Our DFT code, r²SCAN relaxation in a fixed cell for the elastic constants, 7 runs (20 atoms, 24 k-points): from 21 s (3 steps) to 39 s (5 steps) on 16 vCPUs (AMD EPYC), summing to 3.6 min."]}}